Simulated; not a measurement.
{"formula": "ZnAs2O4", "space_group": "P2_1/c", "property": "effective masses", "method": {"name": "r²SCAN+rVV10 without spin–orbit coupling or phonons, as the bare bands' conductivity masses, averaged over each edge's carriers at 300 K", "program": "The DFT code and BoltzTraP2 26.3.1"}, "notes": ["The layers lie in the ab plane.", "A carrier's mass is the harmonic mean over directions.", "The distance to the next band is the least at one k-point, among the states within 0.1 eV of the edge.", "Coordinates of k are in the reciprocal axes of the conventional cell.", "The remaining notes are on the crystal's structure and ground state.", "The gap in r²SCAN+rVV10 is typically 20 to 30% too narrow, by our tests."], "caution": "Some of these results are doubtful; see the notes after them.", "structure": {"cell": {"a": 4.532, "b": 4.989, "c": 17.471, "beta": 91.06}, "sites": [["Zn", "4e", 0.2452, 0.0121, 0.2487], ["As", "4e", 0.0094, 0.7266, 0.0906], ["As", "4e", 0.4926, 0.7175, 0.9068], ["O", "4e", 0.0093, 0.2347, 0.8091], ["O", "4e", 0.1097, 0.6205, 0.9117], ["O", "4e", 0.3915, 0.6295, 0.0836], ["O", "4e", 0.496, 0.2373, 0.6936]], "relaxed_in": "r²SCAN+rVV10", "starting_structure": "a measured one from the Crystallography Open Database"}, "values": {"electron_mass_mₑ": 0.99, "electron_masses_by_direction_mₑ": {"along a": 0.61, "along b": 0.79, "along c": 7.4}, "electron_mass_within_layers_mₑ": 0.69, "electron_density_of_states_mass_mₑ": 2.6, "effective_density_of_conduction_states_at_300_K_per_cm3": 1.1e+20, "conduction_bottom_at": "near k = (0.38, 0.45, −0.12)", "distance_to_the_next_conduction_band_eV": 0.0, "hole_mass_mₑ": 3.5, "hole_masses_by_direction_mₑ": {"at 2° from the normal to the bc plane": 2.4, "at 2° from c": 4.0, "along b": 5.7}, "hole_mass_within_layers_mₑ": 3.4, "hole_density_of_states_mass_mₑ": 6.6, "effective_density_of_valence_states_at_300_K_per_cm3": 4.3e+20, "valence_top_at": "Γ", "distance_to_the_next_valence_band_eV": 0.0}, "ground_state": {"method": "r²SCAN+rVV10", "program": "dft", "energy_above_hull_meV_per_atom": 0, "magnetic_order": "none"}, "notes_on_the_results": {"notes": ["HSE06 puts the valence top near k = (0, 0.33, 0), so the holes' masses may differ from these.", "The remaining notes are on the crystal's structure and ground state.", "An estimate puts this formula's other structure higher. It rests on a stored DFT result in the DFT code's r²SCAN+D4, shifted by a fit to the scale of the DFT code's r²SCAN+rVV10. Only the shift depends on a structure that a learned potential relaxed."], "on_the_method": {"known_error": "We have no test on bands as narrow as its holes', whose masses depend strongly on the functional, and whose real carriers often hop as small polarons, while in our tests the electrons' masses of 12 semiconductors were 8% off HSE06's."}}, "run_times": {"this_property": ["r²SCAN+rVV10 single point with band energies, 6 runs (28 atoms, 24 k-points): from 18 s (bands at 44 k-points) to 55 s (bands at 268 k-points) on 16 vCPUs (AMD EPYC), summing to 4.5 min.", "r²SCAN+rVV10 single point with band energies (28 atoms, 24 k-points, bands at 2 k-points): 29 s on 4 vCPUs (AMD EPYC).", "BoltzTraP2, band interpolation and Boltzmann transport (28 atoms, 12 bands, 771 irreducible k-points): 22 s on 4 vCPUs (AMD EPYC).", "Together these used 75 vCPU-minutes."]}}